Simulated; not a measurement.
{"material": "LuRu2Si2", "space_group": "I4/mmm (139)", "method": "Plane-wave PAW DFT in our DFT code, on a perfect, fully ordered crystal, which may really be disordered, or stable only at another pressure or temperature. The main method, r²SCAN, relaxed it at 0 K within its space group, and searched its primitive cell for a lower electronic or magnetic state. Its Fermi surface is in r²SCAN, PBEsol, LAK (the meta-GGA of Lebeda, Aschebrock and Kümmel), HSE06 and r²SCAN with spin–orbit coupling, all from that structure and any moments, with no further search. Spin–orbit coupling is left out unless it's named. The interpolated bands were cut into sheets at a row of energies, for a thermal mean at 295 K, and Chambers's formula was summed over the electrons' semiclassical orbits on them, without magnetic breakdown. Except in any section on phonons, the scattering isn't calculated. Every state is assumed to have either the same mean free path λ or the same relaxation time, whose size then cancels from the weak-field Hall coefficient.", "definitions": "The Hall tensor R is that of E = (R B) × J, and is negative for electrons. Its mean is a third of its trace. The Hall density is 1/|eR|, from that mean, and counts the carriers only for a single round pocket. ρλ is the resistivity times an equal path, and its mean is that of the mean conductivity. The Hall mobility is the size of the mean R over the mean resistivity, so in an anisotropic metal it mixes directions. It's left out where the anisotropy is extreme, or puts it above the mobility for every choice of axes. The ballistic conductance is per area of the named plane. x lies along a, y in the plane of a and b, and z at right angles to both.", "tests": "Our tests, as shares of a Hall tensor's largest component (or of 0.5e-10 m³/C, if that is more), for assumed scattering: in the main method, finer meshes and sheets moved about 4,000 metals' tensors at 0 K by a median 0.3%, about one in 100 by over 10%, and the worst by 56%. Our own sum over the triangles stands in for the orbits where the usual sheets failed, where ρλ differs over tenfold between directions, or where the tensors at 0 and 295 K lie very far apart. In PBEsol, VASP with BoltzTraP2 repeated 131 cells of up to 8 atoms within a median 2.5% for equal paths and 5% for equal times, though a tenth were over about 20% off, and the worst 73%. The finer settings moved the mean transverse magnetoresistance at 100 T nm by a median 0.3% of itself and up to 20%, where it's over 0.001%. HSE06's k-mesh is twice as coarse as the others', and neither it nor the phonons' meshes were tested.", "lab_check": "Our Hall coefficients missed their lab check, which was fixed beforehand for equal paths. In 15 nonmagnetic compounds at room temperature, two of them silicides and none an aluminide, the main method's differed from the measured ones by a median 59%, with one sign wrong, and 5 of 14 elements' signs were wrong too. For equal times the compounds' differed by 57%, with no sign wrong. With the phonons' own scattering they differed by 39%, with no sign wrong, in the 14 that gave a value. Most of the measurements are of films or were read off figures, and three doubtful ones were left out. Other studies of three of our worst misses, which we looked for only afterwards, differ from those used by up to tenfold and lie nearer to ours, so these figures may overstate our errors up to twofold.", "series": ["Crystals in I4/mmm with 2 Ru, 2 Si and 1 X in the primitive cell: Hall coefficients", "Crystals in I4/mmm with 1 Lu, 2 Si and 2 X in the primitive cell: Hall coefficients"], "with_the_phonons'_scattering": "Its phonons weren't calculated, so its stability is unchecked too.", "Hall_coefficient_at_295_K_for_assumed_scattering_1e-10_m3_C": {"r²SCAN": {"equal_mean_free_paths": {"field along a": 1.86, "field along c": 0.985, "mean": 1.57}, "equal_relaxation_times": {"field along a": 2.11, "field along c": 1.07, "mean": 1.76}}, "PBEsol": {"equal_mean_free_paths": {"field along a": 1.53, "field along c": 1.26, "mean": 1.44}, "equal_relaxation_times": {"field along a": 1.93, "field along c": 1.49, "mean": 1.78}}, "LAK": {"equal_mean_free_paths": {"field along a": 1.78, "field along c": 1.12, "mean": 1.56}, "equal_relaxation_times": {"field along a": 1.95, "field along c": 1.14, "mean": 1.68}}, "HSE06": {"equal_mean_free_paths": {"field along a": 2.01, "field along c": 0.404, "mean": 1.48}, "equal_relaxation_times": {"field along a": 2.2, "field along c": -0.234, "mean": 1.39}}, "r²SCAN with spin–orbit coupling": {"equal_mean_free_paths": {"field along a": 1.86, "field along c": 0.983, "mean": 1.57}, "equal_relaxation_times": {"field along a": 2.11, "field along c": 0.737, "mean": 1.65}}}, "its_mean_for_equal_paths": {"sign": "All 5 methods with a value have it positive, though they share that assumption.", "range_across_methods_1e-10_m3_C": 0.13, "as_percent_of_their_mean_size": 8.5}, "from_that_mean": {"r²SCAN": {"sign": "as of holes", "Hall_density_1e22_per_cm3": 3.98, "Hall_density_per_atom": 0.641, "Hall_mobility_for_each_nm_of_path_cm2_V_s": 1.2}, "PBEsol": {"sign": "as of holes", "Hall_density_1e22_per_cm3": 4.32, "Hall_density_per_atom": 0.697, "Hall_mobility_for_each_nm_of_path_cm2_V_s": 1.12}, "LAK": {"sign": "as of holes", "Hall_density_1e22_per_cm3": 4.01, "Hall_density_per_atom": 0.646, "Hall_mobility_for_each_nm_of_path_cm2_V_s": 1.21}, "HSE06": {"sign": "as of holes", "Hall_density_1e22_per_cm3": 4.23, "Hall_density_per_atom": 0.682, "Hall_mobility_for_each_nm_of_path_cm2_V_s": 1.08}, "r²SCAN with spin–orbit coupling": {"sign": "as of holes", "Hall_density_1e22_per_cm3": 3.99, "Hall_density_per_atom": 0.642, "Hall_mobility_for_each_nm_of_path_cm2_V_s": 1.19}}, "by_band_in_r²SCAN_for_equal_paths": {"about": "The bands near the Fermi level, upwards in energy, but for those with next to no part. Two that a screw axis sticks together on a face of the zone count as one.", "bands": [{"percent_of_the_conductivity": 2.8, "part_of_the_mean_Hall_coefficient_1e-10_m3_C": 0.497}, {"percent_of_the_conductivity": 5.9, "part_of_the_mean_Hall_coefficient_1e-10_m3_C": 0.587}, {"percent_of_the_conductivity": 67.8, "part_of_the_mean_Hall_coefficient_1e-10_m3_C": 1.8}, {"percent_of_the_conductivity": 23.5, "part_of_the_mean_Hall_coefficient_1e-10_m3_C": -1.32}]}, "magnetoresistance": {"about": "The rise of the resistivity in a field, in % and to no finer than 0.001, for equal paths. It depends only on the field times the path. A mean is over fields and currents along x, y and z. These values have no lab check.", "transverse_mean": {"r²SCAN": {"100 T nm": 0.38, "1000 T nm": 16.0}, "PBEsol": {"100 T nm": 0.45, "1000 T nm": 17.0}, "LAK": {"100 T nm": 0.39, "1000 T nm": 16.0}, "HSE06": {"100 T nm": 0.37, "1000 T nm": 15.0}, "r²SCAN with spin–orbit coupling": {"100 T nm": 0.36, "1000 T nm": 16.0}}, "longitudinal_mean": {"r²SCAN": {"100 T nm": 0.16, "1000 T nm": 7.5}, "PBEsol": {"100 T nm": 0.18, "1000 T nm": 8.4}, "LAK": {"100 T nm": 0.16, "1000 T nm": 7.8}, "HSE06": {"100 T nm": 0.16, "1000 T nm": 7.6}, "r²SCAN with spin–orbit coupling": {"100 T nm": 0.15, "1000 T nm": 7.5}}, "in_r²SCAN_at_100_T_nm": {"field along x": {"current along x": 0.17, "current along y": 0.32, "current along z": 0.4}, "field along y": {"current along x": 0.32, "current along y": 0.17, "current along z": 0.4}, "field along z": {"current along x": 0.43, "current along y": 0.43, "current along z": 0.14}}}, "Fermi_surface": {"r²SCAN": {"rho_lambda_1e-16_ohm_m2": {"along a": 15.5, "along c": 10.0, "mean": 13.1}, "mean_speed_1e5_m_s": 5.89, "ballistic_conductance_1e15_S_m2": {"(001)": 0.667, "(100)": 0.531, "(110)": 0.499, "(101)": 0.558, "(111)": 0.505}}, "PBEsol": {"rho_lambda_1e-16_ohm_m2": {"along a": 15.3, "along c": 9.77, "mean": 12.9}, "mean_speed_1e5_m_s": 5.65, "ballistic_conductance_1e15_S_m2": {"(001)": 0.682, "(100)": 0.538, "(110)": 0.507, "(101)": 0.567, "(111)": 0.512}}, "LAK": {"rho_lambda_1e-16_ohm_m2": {"along a": 15.0, "along c": 10.1, "mean": 12.9}, "mean_speed_1e5_m_s": 5.85, "ballistic_conductance_1e15_S_m2": {"(001)": 0.669, "(100)": 0.544, "(110)": 0.509, "(101)": 0.57, "(111)": 0.514}}, "HSE06": {"rho_lambda_1e-16_ohm_m2": {"along a": 16.4, "along c": 10.2, "mean": 13.6}, "mean_speed_1e5_m_s": 6.69, "ballistic_conductance_1e15_S_m2": {"(001)": 0.652, "(100)": 0.504, "(110)": 0.472, "(101)": 0.535, "(111)": 0.481}}, "r²SCAN with spin–orbit coupling": {"rho_lambda_1e-16_ohm_m2": {"along a": 15.5, "along c": 10.1, "mean": 13.2}, "mean_speed_1e5_m_s": 5.82, "ballistic_conductance_1e15_S_m2": {"(001)": 0.664, "(100)": 0.529, "(110)": 0.498, "(101)": 0.557, "(111)": 0.503}}}, "at_0_K": {"Hall_coefficient_1e-10_m3_C": {"r²SCAN": {"equal_mean_free_paths": {"field along a": 1.88, "field along c": 0.993, "mean": 1.59}, "equal_relaxation_times": {"field along a": 2.12, "field along c": 1.09, "mean": 1.77}}}, "largest_change_of_a_component_with_finer_meshes_and_sheets_in_r²SCAN": {"equal_mean_free_paths": {"1e-10_m3_C": 0.001, "percent_of_the_largest_component": 0.1}, "equal_relaxation_times": {"1e-10_m3_C": 0.004, "percent_of_the_largest_component": 0.2}}}, "copper_calculated_likewise": {"Hall_coefficient_at_295_K_1e-10_m3_C": {"with_the_phonons'_scattering": {"r²SCAN": -0.399, "PBEsol": -0.389, "RPBE": -0.477}, "equal_mean_free_paths": {"r²SCAN": -0.357, "PBEsol": -0.358, "LAK": -0.35, "HSE06": -0.375}, "equal_relaxation_times": {"r²SCAN": -0.452, "PBEsol": -0.453, "LAK": -0.444, "HSE06": -0.472}}, "transverse_magnetoresistance_at_100_T_nm_percent": {"r²SCAN": 0.027, "PBEsol": 0.027, "LAK": 0.027, "HSE06": 0.028}}, "structure_in_r²SCAN": {"conventional_cell": {"lengths_A": [4.1392, 4.1392, 9.4062], "angles_deg": [90.0, 90.0, 90.0]}, "primitive_vectors_A": [[-2.0696, 2.0696, 4.7031], [2.0696, -2.0696, 4.7031], [2.0696, 2.0696, -4.7031]], "fractional_sites": [["Lu", 0.0, 0.0, 0.0], ["Ru", 0.75, 0.25, 0.5], ["Ru", 0.25, 0.75, 0.5], ["Si", 0.3693, 0.3693, 0.0], ["Si", 0.6307, 0.6307, 0.0]]}, "run_times": ["r²SCAN relaxation of the crystal, with a search for lower electronic states, in our DFT code (5 atoms): 305 s on 32 vCPUs (Intel Xeon).", "r²SCAN Fermi sheets at 295 K, with their orbits in a magnetic field, in our DFT code (5 atoms): 195 s on 16 vCPUs (AMD EPYC).", "r²SCAN Fermi sheets at 0 K, with their orbits in a magnetic field, in our DFT code, 2 runs (5 atoms): 44 to 94 s each on 16 vCPUs (Intel Xeon).", "PBEsol Fermi sheets at 295 K, with their orbits in a magnetic field, in our DFT code (5 atoms): 133 s on 16 vCPUs (Intel Xeon).", "LAK Fermi sheets at 295 K, with their orbits in a magnetic field, in our DFT code (5 atoms): 150 s on 16 vCPUs (Intel Xeon).", "HSE06 Fermi sheets at 295 K, with their orbits in a magnetic field, in our DFT code (5 atoms): 113 s on 16 vCPUs (AMD EPYC).", "r²SCAN with spin–orbit coupling Fermi sheets at 295 K, with their orbits in a magnetic field, in our DFT code (5 atoms): 65 s on 16 vCPUs (AMD EPYC)."]}